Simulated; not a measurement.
{"formula": "Cu7In3", "space_group": "P-1", "property": "electric field gradients and quadrupole couplings", "method": {"name": "r²SCAN", "program": "dft", "known_error": "In our tests on 74 crystals, 83 quadrupole couplings of various elements lay typically 10% from the measured ones, and within 25% four times in five, though small ones can be far off."}, "notes": ["Spin–orbit coupling is left out, which can move the gradients at and beside In. In our tests it moved some heavy elements' by next to nothing, and Bi's in Bi₂Se₃ by over half."], "caution": "Some of these results are doubtful; see the notes after them.", "values": {"sites": null}, "structure": {"cell": {"a": 6.676, "b": 9.061, "c": 10.009, "alpha": 73.49, "beta": 83.04, "gamma": 90.03}, "sites": [["Cu", "1a", 0, 0, 0], ["Cu", "1b", 0, 0, 0.5], ["Cu", "2i", 0.0307, 0.9825, 0.2497], ["Cu", "2i", 0.0698, 0.7661, 0.914], ["Cu", "2i", 0.1408, 0.2394, 0.2868], ["Cu", "2i", 0.1539, 0.5735, 0.7724], ["Cu", "2i", 0.1545, 0.5397, 0.3041], ["Cu", "2i", 0.2284, 0.4505, 0.5641], ["Cu", "2i", 0.2428, 0.8579, 0.6644], ["Cu", "2i", 0.2732, 0.15, 0.585], ["Cu", "2i", 0.3016, 0.1459, 0.063], ["Cu", "2i", 0.3362, -0.0006, 0.8392], ["Cu", "2i", 0.4396, 0.7071, 0.8667], ["Cu", "2i", 0.4583, 0.6903, 0.3482], ["Cu", "2i", 0.4719, 0.4132, 0.8648], ["In", "2i", 0.0773, 0.7185, 0.4828], ["In", "2i", 0.1427, 0.2652, 0.8173], ["In", "2i", 0.2079, 0.4707, 0.0568], ["In", "2i", 0.3252, 0.8371, 0.1044], ["In", "2i", 0.3813, 0.0067, 0.365], ["In", "2i", 0.4792, 0.3625, 0.3781]], "relaxed_in": "r²SCAN", "starting_structure": "a measured one from the Crystallography Open Database"}, "ground_state": {"method": "r²SCAN", "program": "dft", "energy_above_hull_meV_per_atom": 0, "magnetic_order": "none"}, "notes_on_the_results": {"notes": ["The gradients are for atoms at rest. Vzz is the tensor's principal value of largest size, in 10²¹ V/m², and η its asymmetry. C_Q is the size of eQVzz/h, for ⁶³Cu, which has spin 3/2 and Q = −220 mb (Stone, IAEA, INDC(NDS)-0833, 2021). A site's number counts its element's sites in the structure's order. None is given as a value, since a gradient at Cu didn't settle.", "At Cu1, Vzz = −3.49 at 31° to its shortest bond (to Cu) and η = 0.80, so ⁶³Cu has C_Q = 18.6 MHz and its NQR line at 10.2 MHz. A coarser mesh of k-points changes it by 5%.", "At Cu2, Vzz = −3.69 at 31° to its shortest bond (to Cu) and η = 0.75, so ⁶³Cu has C_Q = 19.6 MHz and its NQR line at 10.7 MHz. A coarser mesh of k-points changes it by 5%.", "At Cu3, Vzz = −2.54 at 27° to its shortest bond (to Cu) and η = 0.92, so ⁶³Cu has C_Q = 13.5 MHz and its NQR line at 7.65 MHz. A coarser mesh of k-points changes it by 6%.", "At Cu4, Vzz = ±2.36 and η = 0.99, so ⁶³Cu has C_Q = 12.6 MHz and its NQR line at 7.24 MHz. A coarser mesh of k-points changes it by 8%.", "At Cu5, Vzz = −1.00 towards a neighbouring Cu and η = 0.58, so ⁶³Cu has C_Q = 5.34 MHz and its NQR line at 2.82 MHz. A coarser mesh of k-points changes it by 20%.", "At Cu6, Vzz = +2.79 at 49° to its shortest bond (to Cu) and η = 0.64, so ⁶³Cu has C_Q = 14.8 MHz and its NQR line at 7.91 MHz. A coarser mesh of k-points changes it by 10%.", "At Cu7, Vzz = −3.12 towards a neighbouring Cu and η = 0.52, so ⁶³Cu has C_Q = 16.6 MHz and its NQR line at 8.65 MHz. A coarser mesh of k-points changes it by 8%.", "At Cu8, Vzz = +1.57 at 67° to its shortest bond (to Cu) and η = 0.38, so ⁶³Cu has C_Q = 8.36 MHz and its NQR line at 4.28 MHz. A coarser mesh of k-points changes it by 10%.", "At Cu9, Vzz = +2.51 at 28° to its shortest bond (to Cu) and η = 0.97, so ⁶³Cu has C_Q = 13.3 MHz and its NQR line at 7.64 MHz.", "At Cu10, Vzz = −3.39 at 45° to its shortest bond (to Cu) and η = 0.55, so ⁶³Cu has C_Q = 18.1 MHz and its NQR line at 9.48 MHz.", "At Cu11, Vzz = −3.01 at 17° to its shortest bond (to Cu) and η = 0.53, so ⁶³Cu has C_Q = 16.0 MHz and its NQR line at 8.37 MHz. A coarser mesh of k-points changes it by 5%.", "The gradient at Cu12 didn't settle, since its Vzz of about +0.72 changes by 0.19 on a coarser mesh of k-points.", "At Cu13, Vzz = −2.60 towards a neighbouring Cu and η = 0.95, so ⁶³Cu has C_Q = 13.8 MHz and its NQR line at 7.89 MHz. A coarser mesh of k-points changes it by 8%.", "At Cu14, Vzz = −3.69 at 56° to its shortest bond (to Cu) and η = 0.09, so ⁶³Cu has C_Q = 19.6 MHz and its NQR line at 9.82 MHz. A coarser mesh of k-points changes it by 5%.", "At Cu15, Vzz = +1.08 towards a neighbouring In and η = 0.59, so ⁶³Cu has C_Q = 5.73 MHz and its NQR line at 3.03 MHz. A coarser mesh of k-points changes it by 18%.", "By Löwdin's projections, Cu1's d orbitals hold 9.76 electrons, and dxy + dx²−y² − (dxz + dyz)/2 − dz² is −0.03, with z along the axis of Vzz; Cu14's d orbitals hold 9.77 electrons, and dxy + dx²−y² − (dxz + dyz)/2 − dz² is +0.01, with z along the axis of Vzz; Cu2's d orbitals hold 9.76 electrons, and dxy + dx²−y² − (dxz + dyz)/2 − dz² is −0.03, with z along the axis of Vzz. These counts move charge from anions to cations, so they compare only between sites with like neighbours, and to about 0.03 electron. A positive imbalance makes Vzz more positive, but uneven p orbitals, which aren't counted, often outweigh it.", "Vzz at other sites: In1 −11.0, In2 −10.9, In3 −9.06, In4 −9.92, In5 −12.3, In6 −10.3.", "At another element's site that isn't called unsure, a coarser mesh of k-points may change the gradient by up to a quarter, or by 0.04 × 10²¹ V/m² where it is small."]}, "run_times": {"this_property": ["r²SCAN single point with electric field gradients, 2 runs (40 atoms): 1.8 min (96 k-points) and 3.6 min (192 k-points) on 16 vCPUs (AMD EPYC).", "r²SCAN single point (40 atoms, 180 k-points): 4.8 min on 16 vCPUs (AMD EPYC).", "Together these used 2.7 vCPU-hours."]}}